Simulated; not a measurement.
{"material": "RuZn₃ on AlP(001)", "family": "metallic compounds on III–V and II–VI semiconductors", "design": {"semiconductor": "AlP", "face": "(001)", "contact": "RuZn3"}, "name": "RuZn₃ on AlP(001)", "semiconductor": "AlP", "semiconductor_face": "(001)", "contact": "RuZn3", "contact_structure": "relaxed from COD 7007706", "contact_space_group": "I4/mmm", "spin": "none, so any magnetic order is left out", "terminating_element": null, "segregated_element": null, "method": "Periodic cells of alternating semiconductor and contact, each with two interfaces and its own orientation of the contact, which takes the strain. The learned potential PET-MAD chose each cell's endings and arrangement. Our DFT code then relaxed all but the semiconductor's middle in r²SCAN (PAW, 480 eV). A barrier joins r²SCAN's Fermi level to the bulk's HSE06 band edges through the electrostatic potential in that middle, with spin–orbit coupling in the valence edge. It and the interface energy are means of the cell's two interfaces. The interface energy is against the bulk semiconductor and the strained contact, whose strain energy is the learned potential's, at the chemical potentials given, which are in the middle of any range that is left free, and against the pure element for any added atoms. That with no reservoir has each cell at the potentials that favour it least, of those that the two crystals allow. A relaxation has settled once its forces are under 0.12 eV/Å and the next step promises under 0.03 eV, or once they are under 0.35 eV/Å and two steps have gained under 0.03 eV.", "check_against_measurements": {"summary": "This method failed its comparison with measurements on such contacts. Against 47 published barriers of cleanly laid contacts on III–V crystals, nearly all pure metals and two on an antimony-covered face, it was 0.30 eV off (root mean square), and 0.19 eV too low on average. The difference between two contacts on one crystal was 0.22 eV off, which is worse than the 0.17 eV of predicting none, though the difference between two semiconductors under one metal did beat that. These compounds, the ordered alloys and interface energies are unchecked. So these values are this method's, and aren't known to be a real contact's.", "properties": {}}, "notes": ["with one cell, the barrier is that of the arrangement found, and another search could give a different one", "every interface is clean and at 0 K; the search lets the outer 3 to 4 Å of each crystal mix, which for a reactive metal can take up most or all of the contact, as that may be only 11 Å thick", "the search is short and can miss the lowest arrangement, and the barriers have no image lowering or band bending", "the k-mesh is shifted to leave out the zone's centre, so states at a band's very edge aren't sampled; a negative barrier means that the Fermi level lies in the band, and its size is rough", "VASP supplied the band edges' small steps from the k-mesh to the true extrema, and the spin–orbit shift"], "caution": "Some of these results are doubtful; see the notes after them.", "electron_barrier_eV": 0.63, "hole_barrier_eV": 1.63, "hse06_band_gap_eV": 2.26, "interface_energy_J_per_m2": 0.54, "interface_energy_with_no_reservoir_J_per_m2": 1.06, "values_are": "means over the cells", "cells_without_a_result": 0, "barrier_standard_error_eV": 0.14, "barrier_standard_error_is": "from the 0.14 eV by which such a contact's cells usually scatter", "chemical_potentials_against_the_elements_eV": {"Al": -0.75, "P": -0.75, "Ru": -0.34, "Zn": -0.11}, "cells": [{"contact_face": "(001)", "contact_strains_percent": [3.4, 3.4], "area_angstrom2": 59.9, "formula": "Al32P36Ru16Zn56", "electron_barrier_eV": 0.63, "hole_barrier_eV": 1.63, "interface_energy_J_per_m2": 0.54, "k_mesh": [4, 4, 1], "largest_force_eV_per_angstrom": 0.106, "relaxation_settled": true, "thickest_mixed_layer_angstrom": 0.0, "contact_atoms": 72, "contact_atoms_over_3.6_angstrom_from_the_semiconductors": 48, "structure_from_the_learned_potential": {"lattice_angstrom": [[7.738, 0.0, 0.0], [0.0, 7.738, 0.0], [1.933, 1.94, 39.861]], "species": ["Ru", "Ru", "Ru", "Ru", "Zn", "Zn", "Zn", "Zn", "Zn", "Zn", "Zn", "Zn", "Zn", "Zn", "Zn", "Zn", "P", "P", "P", "P", "Al", "Al", "Al", "Al", "P", "P", "P", "P", "Al", "Al", "Al", "Al", "P", "P", "P", "P", "Al", "Al", "Al", "Al", "P", "P", "P", "P", "Al", "Al", "Al", "Al", "P", "P", "P", "P", "Al", "Al", "Al", "Al", "P", "P", "P", "P", "Al", "Al", "Al", "Al", "P", "P", "P", "P", "Al", "Al", "Al", "Al", "P", "P", "P", "P", "Al", "Al", "Al", "Al", "P", "P", "P", "P", "Zn", "Zn", "Zn", "Zn", "Zn", "Zn", "Zn", "Zn", "Zn", "Zn", "Zn", "Zn", "Ru", "Ru", "Ru", "Ru", "Zn", "Zn", "Zn", "Zn", "Zn", "Zn", "Zn", "Zn", "Ru", "Ru", "Ru", "Ru", "Zn", "Zn", "Zn", "Zn", "Zn", "Zn", "Zn", "Zn", "Zn", "Zn", "Zn", "Zn", "Zn", "Zn", "Zn", "Zn", "Ru", "Ru", "Ru", "Ru", "Zn", "Zn", "Zn", "Zn", "Zn", "Zn", "Zn", "Zn"], "cartesian_positions_angstrom": [[5.802, 3.867, -13.849], [1.933, 7.737, -13.849], [1.933, 3.867, -13.849], [5.802, 7.737, -13.849], [7.736, 1.933, -13.784], [7.736, 5.802, -13.784], [3.866, 5.802, -13.784], [3.866, 1.933, -13.784], [1.932, 1.933, -12.049], [5.801, 1.935, -12.049], [5.801, 5.802, -12.049], [1.932, 5.804, -12.049], [-0.001, 3.869, -11.825], [3.868, 7.738, -11.825], [3.866, 3.869, -11.825], [7.736, 7.738, -11.825], [3.869, 1.932, -10.303], [-0.0, 1.932, -10.303], [3.869, 5.802, -10.303], [-0.0, 5.802, -10.303], [1.934, 5.805, -8.888], [5.803, 1.936, -8.888], [1.934, 1.936, -8.888], [5.803, 5.805, -8.888], [1.935, 3.871, -7.531], [5.805, 3.871, -7.53], [1.935, 7.74, -7.531], [5.805, 7.74, -7.531], [3.87, 3.87, -6.151], [3.87, 0.0, -6.151], [0.0, 3.87, -6.15], [0.0, 0.0, -6.15], [3.869, 5.804, -4.788], [3.869, 1.935, -4.788], [0.0, 5.804, -4.788], [0.0, 1.935, -4.788], [5.804, 1.935, -3.42], [5.804, 5.804, -3.42], [1.935, 1.935, -3.42], [1.935, 5.804, -3.42], [5.804, 3.869, -2.052], [5.804, 0.0, -2.052], [1.935, 3.869, -2.052], [1.935, 0.0, -2.052], [0.0, 0.0, -0.684], [0.0, 3.869, -0.684], [3.869, 0.0, -0.684], [3.869, 3.869, -0.684], [0.0, 1.935, 0.684], [0.0, 5.804, 0.684], [3.869, 1.935, 0.684], [3.869, 5.804, 0.684], [1.935, 5.804, 2.052], [1.935, 1.935, 2.052], [5.804, 5.804, 2.052], [5.804, 1.935, 2.052], [1.935, 0.0, 3.42], [1.935, 3.869, 3.42], [5.804, 0.0, 3.42], [5.804, 3.869, 3.42], [3.869, 3.869, 4.788], [3.869, 0.0, 4.788], [7.738, 3.869, 4.788], [7.738, 0.0, 4.788], [3.87, 5.804, 6.165], [3.87, 1.934, 6.165], [7.738, 5.804, 6.162], [7.738, 1.934, 6.162], [1.933, 1.934, 7.525], [1.933, 5.803, 7.525], [5.805, 5.803, 7.526], [5.805, 1.934, 7.526], [5.802, 7.738, 8.904], [1.935, 7.738, 8.904], [1.934, 3.868, 8.904], [5.802, 3.868, 8.905], [3.868, 7.739, 10.261], [7.737, 0.0, 10.259], [-0.001, 3.87, 10.259], [3.868, 3.87, 10.261], [0.002, 5.803, 11.674], [0.002, 1.934, 11.674], [3.871, 5.803, 11.675], [3.871, 1.934, 11.675], [1.932, 5.811, 13.2], [5.802, 1.942, 13.2], [1.932, 1.939, 13.2], [5.802, 5.808, 13.2], [3.862, 3.875, 13.425], [7.734, 3.875, 13.425], [7.731, 0.006, 13.425], [3.864, 0.006, 13.425], [3.864, 5.809, 15.158], [7.734, 5.809, 15.158], [7.734, 1.94, 15.158], [3.865, 1.94, 15.158], [1.929, 0.005, 15.224], [5.799, 3.874, 15.224], [5.799, 0.004, 15.225], [1.929, 3.873, 15.225], [5.801, 1.938, 16.986], [5.801, 5.807, 16.986], [1.932, 1.938, 16.986], [1.932, 5.807, 16.986], [7.734, 3.874, 16.994], [7.734, 0.005, 16.994], [3.865, 3.874, 16.994], [3.865, 0.005, 16.994], [5.8, 3.873, 18.698], [5.8, 0.004, 18.698], [1.931, 3.873, 18.698], [1.931, 0.003, 18.698], [7.734, 1.94, 18.881], [7.734, 5.809, 18.881], [3.865, 1.94, 18.881], [3.865, 5.809, 18.881], [5.8, 1.94, 20.618], [5.8, 5.809, 20.618], [1.93, 1.94, 20.618], [1.93, 5.809, 20.618], [7.734, 3.875, 20.619], [7.734, 0.006, 20.619], [3.865, 3.875, 20.619], [3.865, 0.006, 20.619], [5.799, 3.873, 22.354], [5.799, 0.004, 22.354], [1.93, 3.873, 22.354], [1.93, 0.004, 22.354], [7.734, 1.937, 22.54], [7.734, 5.807, 22.54], [3.865, 1.937, 22.54], [3.865, 5.807, 22.54], [3.866, 3.872, 24.243], [3.866, 0.002, 24.243], [7.735, 3.872, 24.243], [7.735, 0.003, 24.244], [5.8, 5.807, 24.251], [5.8, 1.938, 24.251], [1.931, 5.807, 24.251], [1.931, 1.938, 24.251]]}, "structure_relaxed_in_r2scan": {"lattice_angstrom": [[7.738, 0.0, 0.0], [0.0, 7.738, 0.0], [1.933, 1.939, 40.006]], "species": ["Ru", "Ru", "Ru", "Ru", "Zn", "Zn", "Zn", "Zn", "Zn", "Zn", "Zn", "Zn", "Zn", "Zn", "Zn", "Zn", "P", "P", "P", "P", "Al", "Al", "Al", "Al", "P", "P", "P", "P", "Al", "Al", "Al", "Al", "P", "P", "P", "P", "Al", "Al", "Al", "Al", "P", "P", "P", "P", "Al", "Al", "Al", "Al", "P", "P", "P", "P", "Al", "Al", "Al", "Al", "P", "P", "P", "P", "Al", "Al", "Al", "Al", "P", "P", "P", "P", "Al", "Al", "Al", "Al", "P", "P", "P", "P", "Al", "Al", "Al", "Al", "P", "P", "P", "P", "Zn", "Zn", "Zn", "Zn", "Zn", "Zn", "Zn", "Zn", "Zn", "Zn", "Zn", "Zn", "Ru", "Ru", "Ru", "Ru", "Zn", "Zn", "Zn", "Zn", "Zn", "Zn", "Zn", "Zn", "Ru", "Ru", "Ru", "Ru", "Zn", "Zn", "Zn", "Zn", "Zn", "Zn", "Zn", "Zn", "Zn", "Zn", "Zn", "Zn", "Zn", "Zn", "Zn", "Zn", "Ru", "Ru", "Ru", "Ru", "Zn", "Zn", "Zn", "Zn", "Zn", "Zn", "Zn", "Zn"], "cartesian_positions_angstrom": [[5.803, 3.869, -13.85], [1.933, 7.738, -13.85], [1.934, 3.869, -13.85], [5.803, 7.738, -13.85], [7.737, 1.934, -13.821], [7.737, 5.804, -13.821], [3.868, 5.804, -13.821], [3.868, 1.934, -13.821], [1.934, 1.934, -12.102], [5.803, 1.934, -12.102], [5.803, 5.804, -12.102], [1.934, 5.804, -12.102], [-0.001, 3.869, -11.836], [3.868, 7.738, -11.836], [3.868, 3.869, -11.836], [7.737, 7.738, -11.836], [3.868, 1.934, -10.311], [-0.001, 1.934, -10.311], [3.868, 5.804, -10.311], [-0.001, 5.804, -10.311], [1.934, 5.804, -8.899], [5.803, 1.935, -8.899], [1.934, 1.935, -8.899], [5.803, 5.804, -8.899], [1.934, 3.869, -7.529], [5.804, 3.869, -7.529], [1.934, 7.739, -7.529], [5.804, 7.739, -7.529], [3.869, 3.869, -6.16], [3.869, -0.0, -6.16], [-0.0, 3.869, -6.16], [-0.0, -0.0, -6.16], [3.869, 5.804, -4.788], [3.869, 1.935, -4.788], [0.0, 5.804, -4.788], [0.0, 1.935, -4.788], [5.804, 1.935, -3.42], [5.804, 5.804, -3.42], [1.935, 1.935, -3.42], [1.935, 5.804, -3.42], [5.804, 3.869, -2.052], [5.804, 0.0, -2.052], [1.935, 3.869, -2.052], [1.935, 0.0, -2.052], [0.0, 0.0, -0.684], [0.0, 3.869, -0.684], [3.869, 0.0, -0.684], [3.869, 3.869, -0.684], [0.0, 1.935, 0.684], [0.0, 5.804, 0.684], [3.869, 1.935, 0.684], [3.869, 5.804, 0.684], [1.935, 5.804, 2.052], [1.935, 1.935, 2.052], [5.804, 5.804, 2.052], [5.804, 1.935, 2.052], [1.935, 0.0, 3.42], [1.935, 3.869, 3.42], [5.804, 0.0, 3.42], [5.804, 3.869, 3.42], [3.869, 3.869, 4.788], [3.869, 0.0, 4.788], [7.738, 3.869, 4.788], [7.738, 0.0, 4.788], [3.869, 5.804, 6.153], [3.869, 1.935, 6.153], [7.738, 5.804, 6.152], [7.738, 1.935, 6.152], [1.934, 1.936, 7.521], [1.934, 5.804, 7.521], [5.804, 5.804, 7.522], [5.804, 1.936, 7.522], [5.803, 7.739, 8.885], [1.935, 7.739, 8.885], [1.935, 3.87, 8.885], [5.803, 3.87, 8.886], [3.869, 7.741, 10.248], [7.738, 0.002, 10.247], [-0.0, 3.871, 10.247], [3.869, 3.871, 10.248], [-0.001, 5.806, 11.652], [-0.001, 1.937, 11.652], [3.868, 5.806, 11.653], [3.869, 1.937, 11.653], [1.933, 5.806, 13.173], [5.802, 1.937, 13.173], [1.933, 1.938, 13.173], [5.802, 5.807, 13.173], [3.866, 3.872, 13.433], [7.736, 3.872, 13.433], [7.736, 0.003, 13.433], [3.866, 0.003, 13.433], [3.867, 5.807, 15.146], [7.736, 5.807, 15.146], [7.736, 1.938, 15.146], [3.867, 1.938, 15.146], [1.932, 0.004, 15.175], [5.801, 3.873, 15.175], [5.801, 0.003, 15.175], [1.932, 3.872, 15.175], [5.801, 1.938, 16.956], [5.801, 5.807, 16.956], [1.932, 1.938, 16.956], [1.932, 5.808, 16.956], [7.736, 3.873, 16.964], [7.736, 0.004, 16.964], [3.867, 3.873, 16.964], [3.866, 0.004, 16.964], [5.801, 3.872, 18.673], [5.801, 0.004, 18.673], [1.932, 3.873, 18.673], [1.932, 0.003, 18.673], [7.736, 1.938, 18.875], [7.736, 5.807, 18.875], [3.866, 1.938, 18.875], [3.867, 5.807, 18.875], [5.801, 1.938, 20.654], [5.801, 5.807, 20.654], [1.931, 1.938, 20.654], [1.931, 5.807, 20.654], [7.735, 3.873, 20.654], [7.735, 0.004, 20.654], [3.866, 3.873, 20.654], [3.866, 0.004, 20.654], [5.8, 3.873, 22.435], [5.8, 0.004, 22.435], [1.931, 3.873, 22.435], [1.931, 0.004, 22.435], [7.735, 1.938, 22.641], [7.735, 5.808, 22.641], [3.866, 1.938, 22.641], [3.866, 5.808, 22.641], [3.866, 3.873, 24.354], [3.866, 0.004, 24.354], [7.735, 3.873, 24.354], [7.735, 0.004, 24.354], [5.801, 5.808, 24.362], [5.801, 1.938, 24.362], [1.932, 5.808, 24.362], [1.932, 1.938, 24.362]]}}], "notes_on_the_results": {"notes": ["in cell 1 the two interfaces together are rich in the semiconductor's anions, as the search could choose among a face's endings and add atoms; a real contact with fewer to draw on could have another barrier", "the search could add or remove atoms at the chemical potentials given, as if from a reservoir, and the interface energy includes what that gained; had the two crystals been their only source, with pure elements left over, the same cells would give 1.06 J/m², or less if those elements reacted in turn"]}, "run_times": ["structure search with the learned potential PET-MAD, 2 runs (140 to 178 atoms): 924 to 1,339 s each on 16 vCPUs (AMD EPYC).", "r²SCAN relaxation in our DFT code (140 atoms): 105 s on 16 vCPUs (AMD EPYC).", "r²SCAN single point in our DFT code (140 atoms): 697 s on 16 vCPUs (AMD EPYC)."]}